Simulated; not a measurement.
{"formula": "PbYGaCl6", "space_group": "P4_2nm", "property": "orbital make-up of the electronic states", "method": {"name": "r²SCAN+rVV10, with Löwdin's projections of the states", "program": "our DFT code", "known_error": "In our tests on 61 crystals, our DFT code and VASP agreed within 0.05 eV on a centre and 1 point on a share nine times in ten, but another choice of orbitals often changes a share by 10 to 60% of itself, and typically moves a centre by 0.1 eV, or by 0.3 for an early metal's d and 0.7 for a metal's p."}, "notes": ["Our DFT code projects the states on free atoms' orbitals, made orthogonal by Löwdin's method, and our own script averages over energy, so counts and shares are approximate.", "A shell's centre is the mean energy of the middle 80% of its filled states, over all its element's atoms, and its marks are the means around their 10% and 90% points. Its count includes its share of the bonds, so a formally empty shell has one too.", "Energies are from the valence-band top, and states are counted down to −17 eV. A shell may have gaps between its marks, so its centre is a mean and needn't be a level. Weight in a distant band can pull a mark far out, and the centre too.", "The shares of the highest filled and the lowest empty state are means over any states that are degenerate with them. Those within 0.3 eV can differ, since a flatter band nearby can outweigh that state.", "The rest of the states lies in shells that aren't named, such as most elements' outer s, or in no orbital, as between the atoms. Most metals' empty p shells aren't projected on, so their neighbours' counts and shares take in part of that weight.", "The d shell of Y is wide enough to take in part of the neighbours' states, so its weight in the filled states can be too high.", "These states are calculated without spin–orbit coupling, which would split Pb 6p.", "The remaining notes are on the crystal's structure and ground state.", "The gap of a halide in r²SCAN+rVV10 is typically 25 to 35% too narrow, by our tests.", "With spin–orbit coupling a gap in r²SCAN+rVV10 is usually too narrow, so it needn't be nearer the real one than the gap without."], "structure": {"cell": {"a": 6.611, "c": 12.743}, "sites": [["Pb", "2a", 0, 0, 0], ["Y", "2a", 0, 0, 0.3344], ["Ga", "2a", 0, 0, 0.667], ["Cl", "4c", 0.1881, 0.1881, 0.1793], ["Cl", "4c", 0.1927, 0.1927, 0.4866], ["Cl", "4c", 0.2181, 0.2181, 0.8385]], "relaxed_in": "r²SCAN+rVV10", "starting_structure": "a calculated one from the Alexandria database"}, "values": {"filled_shells": {"Pb 6s": {"electrons_per_atom": 2.0, "centre_eV": -6.65, "lower_mark_eV": -8.2, "upper_mark_eV": -1.3}, "Pb 6p": {"electrons_per_atom": 1.2, "centre_eV": null, "lower_mark_eV": null, "upper_mark_eV": -2.6}, "Y 4d": {"electrons_per_atom": 1.6, "centre_eV": null, "lower_mark_eV": null, "upper_mark_eV": -1.9}, "Ga 4s": {"electrons_per_atom": 2.0, "centre_eV": -2.38, "lower_mark_eV": -4.8, "upper_mark_eV": -0.1}, "Ga 4p": {"electrons_per_atom": 0.8, "centre_eV": null, "lower_mark_eV": null, "upper_mark_eV": -2.3}, "Cl 3p": {"electrons_per_atom": 5.4, "centre_eV": -2.62, "lower_mark_eV": -3.9, "upper_mark_eV": -1.6}}, "shares_within_0.3_eV_of_the_valence_band_top_percent": {"Ga 4s": 46, "Cl 3p": 46, "Y 4d": 3, "Pb 6s": 1, "Pb 6p": 1, "the rest": 3}, "shares_within_0.3_eV_of_the_conduction_band_bottom_percent": {"Pb 6p": 40, "Y 4d": 38, "Ga 4p": 8, "Cl 3p": 5, "the rest": 9}, "shares_of_the_highest_filled_state_percent": {"Cl 3p": 52, "Ga 4s": 40, "Pb 6s": 6, "the rest": 3}, "shares_of_the_lowest_empty_state_percent": {"Pb 6p": 42, "Ga 4p": 22, "Y 4d": 18, "Cl 3p": 2, "the rest": 15}}, "ground_state": {"method": "r²SCAN+rVV10", "program": "our DFT code", "energy_above_hull_meV_per_atom": 94, "magnetic_order": "none"}, "notes_on_the_results": {"notes": ["Part of Pb 6p lies far down, among the s bands, which pull its lower mark down to −14.8 eV, and can pull its centre too, which comes out at −5.16 eV, so neither is given as a value.", "Part of Y 4d lies far down, among the s bands, which pull its lower mark down to −14.8 eV, and can pull its centre too, which comes out at −4.61 eV, so neither is given as a value.", "Part of Ga 4p lies far down, among the s bands, which pull its lower mark down to −14.9 eV, and can pull its centre too, which comes out at −5.37 eV, so neither is given as a value."]}, "run_times": {"this_property": ["Our DFT code, r²SCAN+rVV10 single point with density of states (18 atoms, 48 k-points, 405-point k-mesh for the density of states): 75 s on 16 vCPUs (Intel Xeon)."]}}